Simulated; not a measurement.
{"formula": "Sr6ZnOs2O12", "space_group": "C2/m", "property": "relaxed structure and formation energy", "method": {"name": "r²SCAN", "program": "dft", "known_error": "On oxides and halides in our tests, it missed measured formation enthalpies by 0.07 eV per atom and volumes by 1% on average. Its competing phases and elements may have used any of our builds. Put on one zero, their energies agreed within 0.13 meV per atom in nine of ten, but about one magnetic run in fifty ended in another state."}, "notes": ["A learned potential took the relaxation's first steps, and DFT finished it. No distortion of lower symmetry was looked for, except any that an order of spins or orbitals brings, so the crystal may be unstable against one.", "The values with spin–orbit coupling rest on a further run, with no atom moved and the spins started along c. All the others leave it out.", "The hull is built from a list of measured and predicted phases of these elements, in the same method. Most of those were relaxed by a learned potential and then loosely by DFT, which in a few left the potential's cell as it was.", "In our tests the cohesive energies of 22 transition metals missed by 0.4 eV per atom on average, and a compound carries its elements' errors in proportion.", "A label such as Sr1 counts that element's sites, in the structure's order.", "The formation energy is relative to fcc Sr (ferromagnetic in r²SCAN, unlike the real metal; the moments lower that metal by about 8 meV per Sr atom), hcp Zn, hcp Os and O₂ molecules.", "Our list of phases has no other structure of this formula, so none was compared.", "With spin–orbit coupling a gap in r²SCAN is usually too narrow, so it needn't be nearer the real one than the gap without.", "The magnetic orders were compared without spin–orbit coupling, which is strong on Os, and can change which is lowest.", "r²SCAN can choose the wrong magnetic order, or give one to a crystal that really has none."], "caution": "Some of these results are doubtful; see the notes after them.", "values": {"formation_energy_eV_per_atom": -2.414, "energy_above_hull_meV_per_atom": 0, "cohesive_energy_eV_per_atom": 5.39, "band_gap_eV": 1.44, "density_g_per_cm3": 6.58, "volume_Å3_per_atom": 13.98, "magnetic_order": "antiferromagnetic", "kind_of_order_is_decided_in_this_method": true, "net_moment_μB_per_formula_unit": 0.0, "formation_energy_with_spin_orbit_eV_per_atom": -2.415, "band_gap_with_spin_orbit_eV": 1.18, "dimensions_of_bonding": 3, "is_polar": false, "nearest_neighbours_Å": {"Os–O": 1.9, "Zn–O": 2.06, "Sr–O": 2.38}, "neighbours": {"Sr1, Sr2 and Sr3": "9 O at 2.38 to 2.95 Å", "Zn": "6 O (4 at 2.06 and 2 at 2.09 Å) [ZnO₆ octahedron]", "Os": "6 O at 1.90 to 2.01 Å [OsO₆ octahedron]", "O1": "2 Os at 1.95 Å (180° apart) and 4 Sr (2 at 2.76 and 2 at 2.79 Å)", "O2": "1 Zn at 2.09 Å and 5 Sr at 2.38 to 2.80 Å", "O3 and O4": "1 Os at 1.99 to 2.01 Å and 5 Sr (1 at 2.45 to 2.50 and 4 at 2.80 to 2.95 Å)", "O5": "1 Os at 1.90 Å, 1 Zn at 2.06 Å (Os–O–Zn 179°) and 4 Sr at 2.62 to 2.68 Å"}, "shortest_distances_of_other_pairs_Å": {"Sr–Zn": 3.21, "Sr–Os": 3.34, "Sr–Sr": 3.61, "Os–Os": 3.9, "Zn–Os": 3.96}, "lowest_mixture_of_other_formulas": [{"formula": "Sr3OsO6", "space_group": "P-1", "share_of_atoms": 0.794, "formation_energy_eV_per_atom": -2.449, "structure_is_by_analogy": true}, {"formula": "SrZnO2", "space_group": "Pnma", "share_of_atoms": 0.191, "formation_energy_eV_per_atom": -2.323, "structure_is_from": "the Materials Project"}, {"formula": "Os", "share_of_atoms": 0.016}], "energy_above_that_mixture_meV_per_atom": -27}, "structure": {"cell": {"a": 16.715, "b": 5.576, "c": 6.885, "beta": 113.84}, "sites": [["Sr", "4i", 0.1103, 0, 0.7086], ["Sr", "4i", 0.2057, 0, 0.293], ["Sr", "4i", 0.4519, 0, 0.7138], ["Zn", "2a", 0, 0, 0], ["Os", "4i", 0.3319, 0, 0.0008], ["O", "4e", 0.25, 0.25, 0], ["O", "4i", 0.0558, 0, 0.3313], ["O", "4i", 0.2798, 0, 0.682], ["O", "4i", 0.3858, 0, 0.3174], ["O", "8j", 0.0873, 0.2607, 0.0011]], "relaxed_in": "r²SCAN", "before_relaxation": {"source": "a guess, made by putting other elements into another crystal's structure, and relaxing or resizing it with learned potentials", "space_group": "C2/m", "cell": {"a": 16.603, "b": 5.527, "c": 6.916, "beta": 113.5}, "sites": [["Sr", "4i", 0.109, 0, 0.7061], ["Sr", "4i", 0.2053, 0, 0.2974], ["Sr", "4i", 0.4524, 0, 0.7144], ["Zn", "2a", 0, 0, 0], ["Os", "4i", 0.3284, 0, 0.0006], ["O", "4e", 0.25, 0.25, 0], ["O", "4i", 0.0543, 0, 0.3289], ["O", "4i", 0.278, 0, 0.6809], ["O", "4i", 0.3853, 0, 0.3195], ["O", "8j", 0.0889, 0.2615, 0.0018]]}}, "notes_on_the_results": {"notes": ["Through its 9 O, Sr1 shares faces with 5 Sr, 1 Zn and 3 Os, edges with 4 Sr, and corners with 8 Sr and 1 Zn. Through its 9 O, Sr2 shares faces with 5 Sr, 1 Zn and 3 Os, edges with 4 Sr, and corners with 8 Sr and 1 Os. Through its 9 O, Sr3 shares faces with 5 Sr, 2 Zn and 2 Os, edges with 4 Sr, and corners with 8 Sr and 1 Os. Through its 6 O, Zn shares faces with 8 Sr, and corners with 2 Sr and 4 Os. Through its 6 O, Os shares faces with 8 Sr, and corners with 2 Sr, 2 Zn and 2 Os (Os–O–Os 180°).", "The relaxed crystal is itself among the listed phases, one built by analogy with a form of Sr₆ZnRu₂O₁₂.", "Whether the band gap is direct is left open, since the calculated cell is nearly 3 copies of a smaller one, whose bands it folds together.", "Without a U, the gap in r²SCAN of a compound with moments on an open d shell can be several times too narrow."]}, "run_times": {"relaxation_and_ground_state": ["The learned potential PET-MAD, first guess at the structure, which DFT may not use (21 atoms): 9 s on 4 vCPUs (AMD EPYC).", "r²SCAN single point, 9 runs (21 atoms): from 14 s (60 k-points, light settings) to 38 s (32 k-points, spin-polarised) on 4 vCPUs (Intel Xeon), summing to 3.6 min.", "r²SCAN single point, 22 runs: from 11 s (21 atoms, 192 k-points) to 3.2 min (42 atoms, 90 k-points, spin-polarised) on 16 vCPUs (Intel Xeon), summing to 12 min.", "r²SCAN relaxation, 14 runs: from 8 s (21 atoms, 72 k-points, 6 steps) to 1.9 min (42 atoms, 48 k-points, spin-polarised, 6 steps) on 16 vCPUs, summing to 12 min.", "r²SCAN relaxation, 4 runs (42 atoms, 48 k-points, spin-polarised): from 12 min (9 steps) to 45 min (10 steps) on 32 vCPUs (Intel Xeon), summing to 1.9 h.", "r²SCAN single point, 6 runs (42 atoms, spin-polarised): from 5.6 min to 9.6 min (both of those: 90 k-points) on 32 vCPUs, summing to 45 min.", "r²SCAN single point with band energies, 5 runs (21 atoms, spin-polarised): from 12 s (24 k-points, bands at 11 k-points) to 98 s (144 k-points, bands at 45 k-points) on 16 vCPUs (Intel Xeon), summing to 4.6 min.", "r²SCAN+SOC single point with band energies, 2 runs (21 atoms, 24 k-points): 26 s (bands at 11 k-points) and 53 s (with a search for the band edges over many further k-points) on 16 vCPUs (Intel Xeon).", "Together these used 93 vCPU-hours."]}}